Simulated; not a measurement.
{"material": "amorphous Fe₇₄Sn₂₆", "nominal_atomic_percent": {"Fe": 74.0, "Sn": 26.0}, "how_its_cells_were_made": "The learned potential PET-OMat-S 1.0 cooled 4 melts of about 100 atoms (starting temperature 1200 to 1500 K) at 9.7 to 35 K/ps, with its pressure corrected to DFT's, to 45% of their starting temperature, and then to 300 K in a few ps. VASP, in r²SCAN at one k-point, with collinear spin from a ferromagnetic start, then relaxed each glass's atoms and volume at 0 K. So fast a quench leaves more disorder than a real glass has, and the composition may really crystallise or unmix.", "cell": "Number 4 of 4. One cell's values scatter about the glass's.", "atoms_in_the_cell": {"Fe": 74, "Sn": 26}, "structure": {"method": "A learned potential's quench, relaxed in r²SCAN by VASP.", "cubic_cell_side_angstrom": 11.479, "positions_angstrom": {"Fe": [[0.05, 2.06, 5.5], [10.12, 3.63, 6.64], [6.68, 2.02, 8.49], [7.52, 2.55, 10.92], [7.58, 7.25, 10.71], [7.9, 7.86, 8.42], [6.64, 3.22, 1.69], [1.74, 0.51, 4.39], [9.85, 8.51, 10.03], [10.23, 10.9, 10.36], [3.15, 4.62, 3.35], [3.8, 9.24, 1.65], [8.71, 4.55, 0.03], [1.72, 4.27, 1.35], [10.56, 7.06, 3.35], [9.55, 6.08, 9.72], [5.19, 9.45, 3.62], [0.3, 9.54, 8.59], [4.6, 5.2, 5.18], [8.92, 1.36, 7.01], [3.33, 6.21, 1.4], [8.56, 0.78, 9.35], [1.66, 11.32, 1.79], [9.0, 1.72, 4.66], [5.29, 1.46, 0.81], [1.23, 7.96, 4.64], [2.17, 1.28, 6.79], [1.24, 6.1, 3.06], [4.76, 2.7, 3.38], [3.63, 7.23, 3.58], [2.79, 9.8, 3.82], [0.66, 7.21, 9.57], [0.94, 6.56, 0.63], [6.08, 10.38, 0.94], [8.15, 0.36, 0.44], [7.93, 9.96, 10.17], [5.41, 5.37, 2.82], [9.1, 9.63, 0.88], [10.11, 1.88, 10.88], [10.88, 11.36, 5.7], [3.05, 8.91, 8.42], [10.76, 4.83, 2.05], [11.16, 5.98, 5.54], [6.19, 0.34, 10.3], [4.0, 0.09, 2.39], [6.67, 1.12, 6.17], [9.01, 11.24, 2.96], [2.11, 11.22, 8.84], [10.74, 8.91, 5.91], [1.1, 7.59, 7.12], [0.93, 0.57, 10.88], [8.92, 5.51, 7.45], [2.47, 2.16, 2.7], [4.17, 3.8, 1.24], [3.39, 7.89, 5.9], [7.69, 3.51, 6.95], [9.2, 3.32, 8.99], [11.35, 5.42, 8.16], [7.11, 10.85, 7.91], [2.21, 5.79, 5.36], [10.23, 7.61, 7.8], [9.48, 10.14, 7.99], [0.39, 2.31, 1.2], [9.79, 4.14, 4.32], [10.67, 0.13, 1.18], [0.77, 3.79, 3.86], [5.99, 7.17, 4.47], [6.31, 5.2, 0.33], [2.7, 2.04, 0.34], [2.79, 4.91, 10.71], [7.31, 4.98, 9.5], [11.2, 1.21, 3.34], [2.91, 2.94, 5.06], [1.67, 8.32, 2.13]], "Sn": [[4.8, 3.15, 6.96], [1.29, 3.85, 6.8], [6.24, 6.03, 7.13], [3.07, 7.73, 10.81], [5.74, 7.6, 1.27], [5.63, 8.92, 9.6], [0.57, 9.39, 11.45], [6.94, 3.68, 4.51], [4.56, 0.18, 8.11], [5.06, 3.35, 10.23], [8.72, 7.17, 5.47], [5.64, 9.11, 6.46], [11.35, 9.94, 3.37], [6.62, 0.73, 3.01], [8.41, 10.55, 5.56], [11.16, 0.94, 8.3], [3.09, 6.09, 8.11], [7.83, 8.84, 3.11], [9.27, 2.47, 1.94], [11.41, 4.32, 10.71], [3.58, 11.06, 11.17], [9.85, 7.05, 0.74], [1.76, 10.09, 6.34], [2.21, 2.51, 9.3], [8.06, 5.55, 2.56], [4.27, 0.49, 5.03]]}}, "density": {"method": "The volume that VASP's r²SCAN gave after the learned potential's quench.", "known_error": "Against 31 measured amorphous metals it was 3% high on average, and its root-mean-square error in a change was 9%.", "g_per_cm3": 7.92}}